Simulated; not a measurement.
{"formula": "KCrO3(IO3)", "space_group": "P2_1/c", "property": "effective masses", "method": {"name": "r²SCAN+rVV10 without spin–orbit coupling or phonons, as the bare bands' conductivity masses, averaged over each edge's carriers at 300 K", "program": "The DFT code and BoltzTraP2 26.3.1"}, "notes": ["A carrier's mass is the harmonic mean over directions.", "The distance to the next band is the least at one k-point, among the states within 0.1 eV of the edge.", "A density-of-states mass gives the effective density of states at 300 K, and can lie under the conductivity mass where a band isn't parabolic.", "Coordinates of k are in the reciprocal axes of the conventional cell.", "The remaining notes are on the crystal's structure and ground state.", "In a chromate or an alkali metal's vanadate, the gap in r²SCAN+rVV10 can be too wide, as four were by 15 to 23% in our tests."], "caution": "Some of these results are doubtful; see the notes after them.", "structure": {"cell": {"a": 8.964, "b": 4.61, "c": 13.905, "beta": 106.79}, "sites": [["K", "4e", 0.0918, 0.092, 0.1667], ["Cr", "4e", 0.2215, 0.527, 0.9747], ["I", "4e", 0.4296, 0.6499, 0.3375], ["O", "4e", 0.1216, 0.0948, 0.3675], ["O", "4e", 0.1161, 0.756, 0.5163], ["O", "4e", 0.2354, 0.5863, 0.2625], ["O", "4e", 0.2871, 0.2319, 0.554], ["O", "4e", 0.3841, 0.7262, 0.9585], ["O", "4e", 0.4511, 0.0152, 0.2927]], "relaxed_in": "r²SCAN+rVV10", "starting_structure": "a calculated one from the Materials Project"}, "values": {"electron_mass_mₑ": 6.8, "electron_masses_by_direction_mₑ": {"at 7° from c": 3.8, "along b": 8.3, "at 7° from the normal to the bc plane": 16}, "electron_density_of_states_mass_mₑ": 6.9, "effective_density_of_conduction_states_at_300_K_per_cm3": 4.5e+20, "conduction_bottom_at": "near k = (0.17, 0, 0.08)", "distance_to_the_next_conduction_band_eV": 0.0, "hole_mass_mₑ": 16, "hole_masses_by_direction_mₑ": {"along b": 9.7, "at 11° from a": 18, "at 11° from the normal to the ab plane": 30}, "hole_density_of_states_mass_mₑ": 13, "effective_density_of_valence_states_at_300_K_per_cm3": 1.1e+21, "valence_top_at": "near k = (0.5, 0.23, 0)", "distance_to_the_next_valence_band_eV": 0.0}, "ground_state": {"method": "r²SCAN+rVV10", "program": "dft", "energy_above_hull_meV_per_atom": 4, "magnetic_order": "none"}, "notes_on_the_results": {"notes": ["HSE06 puts the conduction bottom at Γ, so the electrons' masses may differ from these."], "on_the_method": {"known_error": "We have no test on bands as narrow as its electrons' and holes', whose masses depend strongly on the functional, and whose real carriers often hop as small polarons."}}, "run_times": {"this_property": ["r²SCAN+rVV10 single point with band energies, 6 runs (36 atoms, 18 k-points): from 7 s (bands at 2 k-points) to 1.8 min (bands at 210 k-points) on 16 vCPUs, summing to 5.4 min.", "BoltzTraP2, band interpolation and Boltzmann transport (36 atoms, 18 bands, 301 irreducible k-points): 6 s on 4 vCPUs (Intel Xeon).", "Together these used 87 vCPU-minutes."]}}